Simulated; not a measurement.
{"formula": "SrCuTeO6", "space_group": "P312", "property": "a calculation that gave no result", "of": {"calculation": "the phonons' Boltzmann equation", "settings": {"functional": "r2SCAN", "temperature": 300, "grain": 100}}, "method": {"name": "the phonons' Boltzmann equation, for the crystal as relaxed in r²SCAN", "program": "dft"}, "notes": ["The remaining notes are on the crystal's structure and ground state.", "r²SCAN can choose the wrong magnetic order, or give one to a crystal that really has none."], "caution": "The crystal's structure or ground state is in some doubt; see the notes after the results.", "structure": {"cell": {"a": 5.092, "c": 5.431}, "sites": [["Sr", "1a", 0, 0, 0], ["Cu", "1d", "1/3", "2/3", 0.5], ["Te", "1f", "2/3", "1/3", 0.5], ["O", "6l", 0.3801, 0.0015, 0.7002]], "relaxed_in": "r²SCAN", "starting_structure": "a calculated one from the Alexandria database"}, "ground_state": {"method": "r²SCAN", "program": "dft", "energy_above_hull_meV_per_atom": 69, "magnetic_order": "antiferromagnetic"}, "notes_on_the_results": {"notes": ["The conductivity isn't settled, since in 2 of the first 2 pairs of displaced supercells the electrons settled with other magnetic moments than the crystal's at rest.", "The remaining notes are on the crystal's structure and ground state.", "A distortion to a lower symmetry strains the crystal by up to 2.1% and shifts atoms by up to 0.08 Å, which is averaged out in the structure that is given.", "Without a U, the gap in r²SCAN of a compound with moments on an open d shell can be several times too narrow."]}, "run_times": {"this_calculation": ["Drawing of randomly displaced supercells: 2 s on 4 vCPUs (Intel Xeon).", "r²SCAN single point, 4 runs (spin-polarised): from 17 s (54 atoms, 12 k-points) to 57 s (90 atoms, 2×2×2 k-mesh) on 16 vCPUs, summing to 2.3 min.", "Together these used 37 vCPU-minutes."]}}